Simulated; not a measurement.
{"formula": "Sc4In2O9", "space_group": "P-3c1", "property": "Bader charges", "method": {"name": "r²SCAN, with Bader's analysis of the density", "program": "our DFT code", "known_error": "In our tests on over 100 crystals, our DFT code's and VASP's mean charges of an element differed by 0.01 e in the median, and by about 0.3 e at most, in perchlorates, where our DFT code's match a calculation with all the electrons."}, "notes": ["A Bader charge is not an oxidation state: in a salt it's usually smaller, and in an alloy it also counts how the atoms share the space.", "Our own script averages the atoms' charges, and gives any maximum of the density on a bond between two like atoms of a non-metal or metalloid to those atoms.", "The remaining notes are on the crystal's structure and ground state.", "The gap in r²SCAN is typically 20 to 30% too narrow, by our tests."], "values": {"mean_charges_e": {"Sc": 2.1, "In": 1.95, "O": -1.37}, "mean_basin_volumes_Å3": {"Sc": 8.5, "In": 11.9, "O": 13.7}}, "structure": {"cell": {"a": 5.382, "c": 14.412}, "sites": [["Sc", "4d", "1/3", "2/3", 0.022], ["Sc", "4d", "1/3", "2/3", 0.3116], ["In", "4c", 0, 0, 0.1426], ["O", "6f", 0.3069, 0, 0.25], ["O", "12g", 0.0339, 0.3764, 0.9177]], "relaxed_in": "r²SCAN", "starting_structure": "a calculated one from the Alexandria database"}, "ground_state": {"method": "r²SCAN", "program": "our DFT code", "energy_above_hull_meV_per_atom": 45, "magnetic_order": "none"}, "run_times": {"this_property": ["Our DFT code, r²SCAN single point with Bader charges (30 atoms, 144 k-points): 13 s on 16 vCPUs (AMD EPYC)."]}}